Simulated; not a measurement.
{"formula": "Rb3PCl6", "space_group": "P2_1/c", "property": "electric field gradients and quadrupole couplings", "method": {"name": "r²SCAN+rVV10", "program": "dft", "known_error": "In our tests on 74 crystals, 83 quadrupole couplings of various elements lay typically 10% from the measured ones, and within 25% four times in five, though small ones can be far off."}, "notes": ["The gradients are for atoms at rest. Vzz is the tensor's principal value of largest size. A coupling is the size of eQVzz/h, for the isotope's tabulated quadrupole moment Q (Stone, IAEA, INDC(NDS)-0833, 2021). A site's number counts its element's sites in the structure's order.", "The remaining notes are on the crystal's structure and ground state.", "The gap of a halide in r²SCAN+rVV10 is typically 25 to 35% too narrow, by our tests."], "structure": {"cell": {"a": 7.29, "b": 7.851, "c": 12.922, "beta": 124.41}, "sites": [["Rb", "2a", 0, 0, 0], ["Rb", "4e", 0.2809, 0.0772, 0.7534], ["P", "2d", 0.5, 0, 0.5], ["Cl", "4e", 0.1876, 0.0272, 0.284], ["Cl", "4e", 0.2677, 0.6607, 0.0447], ["Cl", "4e", 0.3973, 0.2335, 0.0519]], "relaxed_in": "r²SCAN+rVV10", "starting_structure": "a guess, made by putting other elements into a known structure and scaling its cell"}, "values": {"sites": {"Rb1": {"Vzz_1e21_V_per_m2": 1.23, "asymmetry": 0.38, "isotope": "87Rb", "quadrupole_coupling_size_MHz": 3.99, "highest_NQR_line_MHz": 2.04}, "Rb2": {"Vzz_1e21_V_per_m2": -2.44, "asymmetry": 0.33, "isotope": "87Rb", "quadrupole_coupling_size_MHz": 7.88, "highest_NQR_line_MHz": 4.01}, "P": {"Vzz_1e21_V_per_m2": 0.32, "asymmetry": 0.17}, "Cl1": {"Vzz_1e21_V_per_m2": 14.6, "asymmetry": 0.06, "Vzz_axis": "towards a neighbouring P", "isotope": "35Cl", "quadrupole_coupling_size_MHz": 28.8, "highest_NQR_line_MHz": 14.4}, "Cl2": {"Vzz_1e21_V_per_m2": 14.4, "asymmetry": 0.06, "Vzz_axis": "towards a neighbouring P", "isotope": "35Cl", "quadrupole_coupling_size_MHz": 28.5, "highest_NQR_line_MHz": 14.3}, "Cl3": {"Vzz_1e21_V_per_m2": 14.7, "asymmetry": 0.12, "Vzz_axis": "towards a neighbouring P", "isotope": "35Cl", "quadrupole_coupling_size_MHz": 29.1, "highest_NQR_line_MHz": 14.6}}}, "ground_state": {"method": "r²SCAN+rVV10", "program": "dft", "energy_above_hull_meV_per_atom": 75, "magnetic_order": "none"}, "notes_on_the_results": {"notes": ["By Löwdin's projections, Cl1's p orbital along the axis of Vzz holds 1.65 electrons, and the two across it 1.95 each on average; Cl2's p orbital along the axis of Vzz holds 1.65 electrons, and the two across it 1.95 each on average; Cl3's p orbital along the axis of Vzz holds 1.66 electrons, and the two across it 1.95 each on average. These counts move charge from anions to cations, so they compare only between sites with like neighbours, and to about 0.03 electron. In our tests such counts followed large changes of a gradient, but not always those of about 10%."]}, "run_times": {"this_property": ["r²SCAN+rVV10 single point with electric field gradients (20 atoms, 72 k-points): 14 s on 16 vCPUs (Intel Xeon).", "r²SCAN+rVV10 single point (20 atoms, 72 k-points): 30 s on 16 vCPUs (Intel Xeon).", "Together these used 12 vCPU-minutes."]}}